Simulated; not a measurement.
{"formula": "Li3CeY2S6", "space_group": "C2/m", "property": "orbital make-up of the electronic states", "method": {"name": "r²SCAN, with Löwdin's projections of the states", "program": "our DFT code", "known_error": "In our tests on 61 crystals, our DFT code and VASP agreed within 0.05 eV on a centre and 1 point on a share nine times in ten, but another choice of orbitals often changes a share by 10 to 60% of itself, and typically moves a centre by 0.1 eV, or by 0.3 for an early metal's d and 0.7 for a metal's p."}, "notes": ["Our DFT code projects the states on free atoms' orbitals, made orthogonal by Löwdin's method, and our own script averages over energy, so counts and shares are approximate.", "A shell's centre is the mean energy of the middle 80% of its filled states, over all its element's atoms, and its marks are the means around their 10% and 90% points. Its count includes its share of the bonds, so a formally empty shell has one too.", "The shares of the highest filled and the lowest empty state are means over any states that are degenerate with them. Those within 0.3 eV can differ, since a flatter band nearby can outweigh that state.", "The rest of the states lies in shells that aren't named, such as most elements' outer s, or in no orbital, as between the atoms. Most metals' empty p shells aren't projected on, so their neighbours' counts and shares take in part of that weight.", "The d shells of Ce and Y are wide enough to take in part of the neighbours' states, so their weight in the filled states can be too high.", "These states are calculated without spin–orbit coupling, which would split Ce 4f.", "The remaining notes are on the crystal's structure and ground state.", "r²SCAN leaves the 4f electron of trivalent Ce at the Fermi level, which can make an insulator a metal. A partly filled 4f shell has several states in r²SCAN, and a calculation can end in one that is up to 0.1 eV per atom above the lowest.", "Beside the open 4f shell of trivalent Ce, Eu or Yb, the gap in r²SCAN usually opens at the 4f levels, and was 4 to 8 times too narrow in our tests on five oxides.", "r²SCAN can choose the wrong magnetic order, or give one to a crystal that really has none."], "caution": "The crystal's structure or ground state is in some doubt; see the notes after the results.", "structure": {"cell": {"a": 6.883, "b": 11.937, "c": 6.59, "beta": 110.19}, "sites": [["Li", "2a", 0, 0, 0], ["Li", "4g", 0, 0.3266, 0], ["Ce", "2d", 0, 0.5, 0.5], ["Y", "4h", 0, 0.1662, 0.5], ["S", "4i", 0.2397, 0, 0.7524], ["S", "8j", 0.2455, 0.1718, 0.2492]], "relaxed_in": "r²SCAN", "starting_structure": "a calculated one from the Alexandria database"}, "values": {"filled_shells": {"Ce 5d": {"electrons_per_atom": 1.8, "centre_eV": null, "lower_mark_eV": null, "upper_mark_eV": -2.9}, "Ce 4f": {"electrons_per_atom": 1.2, "centre_eV": -0.33, "lower_mark_eV": -2.7, "upper_mark_eV": 0.0}, "Y 4d": {"electrons_per_atom": 1.8, "centre_eV": null, "lower_mark_eV": null, "upper_mark_eV": -2.9}, "S 3p": {"electrons_per_atom": 4.9, "centre_eV": -3.43, "lower_mark_eV": -4.6, "upper_mark_eV": -2.4}}, "shares_within_0.3_eV_of_the_valence_band_top_percent": {"Ce 4f": 98, "Y 4d": 1}, "shares_within_0.3_eV_of_the_conduction_band_bottom_percent": {"Y 4d": 45, "Ce 5d": 24, "Ce 4f": 14, "S 3p": 8, "the rest": 8}, "shares_of_the_highest_filled_state_percent": {"Ce 4f": 100}, "shares_of_the_lowest_empty_state_percent": {"Y 4d": 52, "Ce 5d": 31, "S 3p": 8, "the rest": 9}, "other_spins_edge_below_the_valence_band_top_eV": 1.83, "other_spins_edge_above_the_conduction_band_bottom_eV": 0.07, "top_and_bottom_have_opposite_spins": false}, "ground_state": {"method": "r²SCAN", "program": "our DFT code", "energy_above_hull_meV_per_atom": 17, "magnetic_order": "ferromagnetic", "kind_of_order_is_decided_in_this_method": false}, "notes_on_the_results": {"notes": ["Part of Ce 5d lies far down, among the s bands, which pull its lower mark down to −13.2 eV, and can pull its centre too, which comes out at −4.91 eV, so neither is given as a value.", "Part of Y 4d lies far down, among the s bands, which pull its lower mark down to −13.0 eV, and can pull its centre too, which comes out at −4.72 eV, so neither is given as a value.", "Energies are from the valence-band top, and states are counted down to −12 eV, or −17 for Ce 5d, Y 4d and S 3p. A shell may have gaps between its marks, so its centre is a mean and needn't be a level. Weight in a distant band can pull a mark far out, and the centre too.", "The remaining notes are on the crystal's structure and ground state.", "The magnetic order is undecided, since the lowest states are too close to rank with confidence."]}, "run_times": {"this_property": ["Our DFT code, r²SCAN single point with density of states (12 atoms, 5×5×5 k-mesh, 900-point k-mesh for the density of states, spin-polarised): 50 s on 16 vCPUs (AMD EPYC)."]}}